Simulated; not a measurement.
{"formula": "Lu2GeI2", "space_group": "R-3m", "property": "refractive index and optical absorption", "method": {"name": "r²SCAN+rVV10 by independent particles, moved to HSE06's gap, without excitons, local fields, phonons or spin–orbit coupling", "program": "dft", "known_error": "In our tests on 54 crystals with direct gaps over 1.2 eV, it missed the refractive index measured below the gap by 3% on average, while Abbe numbers were about a quarter too high, and absorption near the edge was often only half the measured."}, "notes": ["Local fields would lower the index and the absorption most for light polarised perpendicular to its layers. In our tests on four layered semiconductors, that index less the one within the layers was 0.2 to 0.6 too high, so a large birefringence may be half the real one, and a small one many times too small or of the wrong sign. If p, d or f levels of I form a band edge, spin–orbit coupling mixes them, which can shrink the spread between polarisations.", "Coordinates of k are in the reciprocal axes of the conventional cell.", "The remaining notes are on the crystal's structure and ground state.", "With spin–orbit coupling a gap in r²SCAN+rVV10 is usually too narrow, so it needn't be nearer the real one than the gap without."], "caution": "The crystal's structure or ground state is in some doubt; see the notes after the results.", "structure": {"cell": {"a": 4.124, "c": 31.185}, "sites": [["Lu", "6c", 0, 0, 0.3812], ["Ge", "3a", 0, 0, 0], ["I", "6c", 0, 0, 0.2223]], "relaxed_in": "r²SCAN+rVV10", "starting_structure": "a calculated one, made by putting other elements into a structure from the Materials Project or the Crystallography Open Database and relaxing it with the learned potential PET-OMat"}, "values": {"refractive_index_at_long_wavelengths": 3.24, "electronic_permittivity": 10.5, "refractive_index_at_589_nm": 2.85, "refractive_index_at_589_nm_by_polarisation": {"across c": 2.76, "along c": 3.18}, "birefringence_at_long_wavelengths": 0.689, "birefringence_at_589_nm": 0.419, "abbe_number": null, "onset_of_direct_absorption_at_1_per_μm_eV": 1.13, "onset_above_band_gap_eV": 0.58, "onset_of_direct_absorption_at_10_per_μm_eV": 1.16, "direct_absorption_at_589_nm_per_μm": 24, "efficiency_of_an_ideal_solar_cell_0.5_μm_thick_by_direct_absorption_percent": 11.0}, "ground_state": {"method": "r²SCAN+rVV10", "program": "dft", "energy_above_hull_meV_per_atom": 0, "magnetic_order": "none"}, "notes_on_the_results": {"notes": ["Every transition is moved up by 0.26 eV, which makes the least direct gap 1.13 eV, as in HSE06. The band gap in HSE06 is 0.55 eV, and without phonons nothing is absorbed between the two.", "The transition across r²SCAN+rVV10's least direct gap, at the zone-boundary point k = (0.5, 0, 0.5), is allowed: its Kane energy 2|p|²/m is 1.86 eV, as a mean over polarisations (2.8 across c and 0.00 along c).", "Some polarisation reaches 1 per μm at 1.13 eV, and at 1.72 eV all of them do, a spread of 0.59 eV. By axis, it is first reached at 1.13 eV across c and 1.72 eV along c.", "Up to 8 eV, the mean ε₂, smoothed by 0.1 eV, has peaks of 11 at 1.3 eV, 8.4 at 5.0 eV and 11 at 6.3 eV.", "Light of 589 nm lies above the direct gap, so the index there is the real part of a complex one, which we haven't tested and which can change fast with the wavelength. The mean index doesn't rise from 656 nm to 486, where it is 2.86 and 2.35, so it has no Abbe number.", "Sunlight (AM1.5G) offers 64.9 mA/cm² above the band gap of 0.55 eV, of which a film 500 nm thick on a mirror, with no reflection at its front, absorbs 43.3 by direct transitions. With only the radiative loss of a perfect absorber with that gap, a film's efficiency would be 11.0%. With so indirect a gap a real film also absorbs with a phonon's help, as silicon does, and could be far more efficient.", "Spin–orbit coupling, which is left out, narrows the band gap by 0.13 eV, but hardly changes the least direct one.", "The onsets share the error of HSE06's gap. In our tests on 27 semiconductors to which it gave under 1 eV, HSE06 missed the measured gap by 0.2 eV on average.", "The remaining notes are on the crystal's structure and ground state.", "In r²SCAN+rVV10, a gap as narrow as this crystal's is often half the real one, or less."]}, "run_times": {"this_property": ["HSE06 single point with band energies (5 atoms, 98 k-points, bands at 2 k-points): 21 s on 16 vCPUs (Intel Xeon).", "r²SCAN+rVV10 single point with independent-particle optics (5 atoms, 338 k-points, 169-point k-mesh for the optics, 87 bands, k·p interpolation between the k-points): 41 s on 4 vCPUs (AMD EPYC).", "r²SCAN+rVV10 single point with independent-particle optics (5 atoms, 338 k-points, 1 k-point for the optics, 19 empty bands): 22 s on 4 vCPUs (AMD EPYC).", "Together these used 9.8 vCPU-minutes."]}}